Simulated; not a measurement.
{"step": "Ge–H → bare Ge + H on a nearby anion", "site": "a dangling bond on Ge, backed by three Ge", "place": "0.7 Å into the Ge from interface 1, the upper (001) face of Ge under Al₂O₃", "stack": "Al₂O₃ on Ge(001)", "series": ["the step X–H → bare X + H on a nearby anion (X is the site's own atom), at the dangling bonds in a stack of Al₂O₃ on Ge(001)"], "model": "The clean cell has 242 atoms and is 11.4 × 11.4 Å in the plane. It repeats 17 Å of Ge and 13 Å of amorphous Al₂O₃, with no vacuum. The cell is a periodic stack of 17 Å of Ge(001), at its own r²SCAN lattice in the plane, and 13 Å of amorphous Al₂O₃, of about 3.1 g/cm³. The channel's two faces have 25 Ge–O and 4 Ge–H bonds, and 2 Ge–Ge between their own atoms. The film has just enough oxygen to close every shell. The learned potentials NEP89 and PET-MAD melted the film and cooled it over about 140 ps, with restraints that kept the faces' chosen bonds, the layers and a small dipole, and kept it from crystallising. It was chosen from several such quenches for a clean gap and a weak field in the channel, in r²SCAN. r²SCAN made and undid 12 defects in it, to let it settle, and relaxed its atoms and its period. A real interface has many local structures, and this is only one model. ", "method": "Plane-wave PAW DFT in our DFT code, with waves that fade out about a cutoff of 510 eV and end at 561, the one k-point (¼, ¼, ¼) and 0.01 eV of Gaussian smearing. A model of springs sketched routes for this step, with its possible partners and the sides from which they meet. A learned potential followed those, and proposed 2 routes. The meta-GGA r²SCAN took a single point at each one's top, and relaxed the ends of each, with all atoms free in a fixed lattice. It ran a climbing-image nudged elastic band of five inner images on 1 of them. That path dipped under an end, so it was run again from the dip. The screened hybrid HSE06 then relaxed that route's ends and band again. The values in the double range-separated hybrid HISS are single points on HSE06's structures. The values in the GGA RPBE are single points on r²SCAN's structures. The periodic images of each stage's fitted dipole are removed by this study's own model of layered dielectrics. Every functional's start, top and end were solved with a search for lower electronic states. This is one step at one site of one model, and another mechanism can be lower. The energies have no vibrations, tunnelling or temperature.", "known_errors": "Against 10 measured activation energies of H₂'s reaction with dangling bonds and of the H's loss, with zero-point terms, HSE06 was 0.35 eV off on average (16% of their size). That missed our marks, but beat predicting no change between like cases. The others' mean misses were: HISS 0.36 eV (17%), r²SCAN 0.39 eV (18%). At the Si and Ge of a channel, its barriers counted from H₂ in the gas were on average 0.33 eV too low (21%), and its energies to free an H atom 0.48 eV too high (18%). Some of the measured barriers count from H₂ dissolved in the oxide, which could move that first error by 0.1 eV (6%) either way. Those are all in Si, SiGe, SiC or SiO₂, and no other material's, passivant's or step's energy was checked. In 162 cases drawn at random, a wider search from another seed found a top over 0.1 eV lower in r²SCAN for 11, by up to 1.05 eV (65% of its barrier). In 124 cases, VASP's r²SCAN barrier on the same structures differed by 0.01 eV on average (0.9%).", "conventions": "The reaction energy is the end's less the start's. Each is this route's own local minimum, with the reactants or the products side by side, and their lowest form can lie well under it. Atoms keep their numbers in the clean stack, but for added ones and the site's own H, which follow those, and z runs across the layers. Each near atom is given in one periodic image, so a bond may cross the cell's edge. An IAO charge is an atom's charge in our DFT code's intrinsic atomic orbitals.", "bonds_in_HSE06": {"broken": ["Ge93–H243", "Ge94–O131", "O207–Al209"], "formed": ["Al120–O207", "O189–H243"]}, "barrier_eV": {"HSE06": 0.06, "HISS": 0.13, "r²SCAN": 0.05, "RPBE": 0.0}, "reverse_barrier_eV": {"HSE06": 1.31, "HISS": 1.37, "r²SCAN": 1.23, "RPBE": 1.29}, "reaction_energy_eV": {"HSE06": -1.25, "HISS": -1.24, "r²SCAN": -1.18, "RPBE": -1.29}, "agreement_of_the_functionals": {"spread_of_the_barrier": "0.13 eV, where HSE06's barrier is 0.06 eV", "all_give_the_reaction_energy_one_sign": true}, "paths": {"HSE06": {"distance_along_it_angstrom": [0.0, 0.52, 1.05, 1.65, 2.23, 2.78, 3.3], "uncorrected_energy_eV": [0.0, 0.06, -0.54, -0.74, -0.88, -1.18, -1.24], "lengths_angstrom": {"Ge93–H243": [1.52, 1.6, 2.02, 2.26, 2.51, 2.62, 2.93], "Ge94–O131": [1.96, 2.01, 2.08, 2.29, 2.59, 2.74, 2.77], "Al120–O207": [2.72, 2.69, 2.67, 2.61, 2.35, 1.9, 1.88], "O131–H243": [3.0, 2.7, 2.59, 2.48, 2.43, 2.43, 2.46], "O189–H243": [2.14, 1.57, 1.01, 0.98, 0.96, 0.96, 0.96], "O207–Al209": [1.92, 1.92, 1.93, 1.98, 2.17, 2.69, 2.81]}}, "r²SCAN": {"distance_along_it_angstrom": [0.0, 0.51, 1.08, 1.63, 2.23, 2.83, 3.36], "uncorrected_energy_eV": [0.0, 0.05, -0.51, -0.66, -0.79, -1.11, -1.18], "lengths_angstrom": {"Ge93–H243": [1.52, 1.6, 2.04, 2.29, 2.57, 2.7, 2.98], "Ge94–O131": [1.96, 2.0, 2.08, 2.23, 2.57, 2.74, 2.78], "Al120–O207": [2.73, 2.7, 2.69, 2.64, 2.46, 1.92, 1.88], "O131–H243": [2.99, 2.7, 2.58, 2.48, 2.44, 2.44, 2.47], "O189–H243": [2.15, 1.59, 1.01, 0.98, 0.97, 0.96, 0.96], "O207–Al209": [1.93, 1.93, 1.94, 1.98, 2.12, 2.68, 2.83]}}}, "hydrogen's_vibrations_in_r²SCAN": {"moving_atoms_with_all_others_held": ["H243"], "harmonic_modes_per_cm": {"start": [486, 524, 2128], "top": [473, 712, 1456], "end": [411, 919, 3720]}, "note": "The top's unstable mode needs atoms that are held here, so it isn't among these, and the top's zero-point term keeps a mode too many.", "zero_point_energy_to_add_eV": {"barrier": {"H": -0.031, "D": -0.022}, "reverse_barrier": {"H": -0.149, "D": -0.106}, "reaction_energy": {"H": 0.118, "D": 0.084}}}, "rates": {"about": "Estimates as (kT/h) exp(−barrier/kT), with any zero-point term above, and with no entropy or tunnelling. They are for atoms that already lie as at that end, so the supply of a reactant isn't in them. A barrier under 0.15 eV has none, nor has a path with no top between its ends, or an end that is held or that lies over a dip. The isotope ratio is from the harmonic partition functions of the modes above. An error of 0.1 eV is a factor of 18 at 125 °C, and of 6 at 400 °C.", "reverse at 125 °C": {"log10_per_second": {"HSE06": -1.8, "HISS": -2.5, "r²SCAN": -0.8, "RPBE": -1.5}, "spread_in_decades": 1.7, "rate_over_that_with_D_for_every_moving_H": 3.5}, "reverse at 400 °C": {"log10_per_second": {"HSE06": 4.5, "HISS": 4.0, "r²SCAN": 5.1, "RPBE": 4.6}, "spread_in_decades": 1.1, "rate_over_that_with_D_for_every_moving_H": 1.9}}, "electrons_in_HSE06": {"gap of Ge, eV": 0.67, "start": {"iao_charges": {"H243": 0.02, "Ge93": 0.1, "O131": -0.91}}, "top": {"iao_charges": {"H243": 0.12, "Ge93": 0.03, "O131": -0.92}}, "end": {"iao_charges": {"H243": 0.41, "Ge93": -0.04, "O131": -0.98}, "localised orbitals over the valence edge of Ge": [{"eV": -0.57, "spin": "both", "filling": 1.0, "largest_shares": {"Ge93": 0.27, "Ge94": 0.06, "Ge82": 0.06, "Ge87": 0.06}}]}}, "ends_in_HSE06": {"start": [{"atom": "H243", "bonds_angstrom": {"Ge93": 1.517}}, {"atom": "Ge93", "bonds_angstrom": {"H243": 1.517, "Ge87": 2.408, "Ge82": 2.411, "Ge94": 2.501}, "bond_angles_degrees": [101.4, 102.9, 106.7, 108.6, 116.7, 119.0]}, {"atom": "O131", "bonds_angstrom": {"Al209": 1.864, "Al153": 1.883, "Ge94": 1.963}, "bond_angles_degrees": [88.8, 91.0, 162.0]}], "end": [{"atom": "H243", "bonds_angstrom": {"O189": 0.957}}, {"atom": "Ge93", "bonds_angstrom": {"Ge87": 2.487, "Ge82": 2.495, "Ge94": 2.592}, "bond_angles_degrees": [93.5, 98.4, 99.2]}, {"atom": "O131", "bonds_angstrom": {"Al209": 1.715, "Al153": 1.756}, "bond_angles_degrees": [111.7]}]}, "near_atoms_in_HSE06_angstrom": {"start": {"H243": [-0.03, -0.32, -0.25], "O189": [-0.18, 0.76, 1.58], "Ge93": [0.47, 0.01, -1.65], "Al153": [1.07, 1.91, 1.36], "Al147": [0.05, -0.57, 2.6], "O131": [0.4, 2.65, -0.24], "O234": [0.5, -2.69, 0.59], "Ge94": [1.95, 1.99, -1.24], "Al169": [-1.19, -2.67, 1.07], "O208": [-1.52, -1.46, 2.31], "O194": [1.74, -1.2, 2.44], "Ge82": [-1.33, 1.01, -2.89], "O105": [2.73, 1.84, 0.43], "O103": [-2.38, -2.73, -0.15], "Ge87": [1.38, -1.75, -3.02], "O126": [2.13, 1.39, 2.72], "O101": [-2.4, 3.05, 0.03], "Al209": [-0.73, 3.73, 0.78], "O207": [0.62, 3.44, 2.12], "Ge85": [1.47, 3.84, -2.84], "O146": [-3.49, 2.52, 2.61], "O236": [-1.62, 4.28, 2.21], "Al120": [2.42, 2.62, 3.98], "O106": [-0.19, 5.36, 0.1], "Ge95": [0.28, 5.57, -1.62]}, "top, those over 0.1 Å from the start": {"H243": [0.0, 0.0, 0.0], "O189": [-0.09, 0.62, 1.44], "Ge93": [0.43, -0.01, -1.54]}, "end, those over 0.1 Å from the start": {"H243": [-0.95, 0.85, 1.17], "O189": [-0.18, 0.82, 1.73], "Ge93": [0.45, -0.09, -1.23], "Al153": [1.12, 2.08, 1.27], "Al147": [0.09, -0.68, 2.64], "O131": [0.11, 2.72, -0.02], "Ge94": [2.29, 1.73, -1.42], "Ge82": [-1.22, 0.93, -2.78], "O105": [2.76, 2.01, 0.33], "Ge87": [1.29, -1.69, -2.94], "O126": [2.18, 1.27, 2.51], "O101": [-2.59, 3.12, -0.09], "Al209": [-1.04, 3.85, 0.57], "O207": [0.95, 3.36, 2.49], "Ge85": [1.53, 3.73, -2.74], "O236": [-1.52, 4.21, 2.19], "Al120": [2.19, 2.72, 3.75], "O106": [-0.31, 5.43, 0.05]}}, "run_times": ["r²SCAN relaxation in our DFT code (242 atoms): 102 s on 16 vCPUs (AMD EPYC).", "r²SCAN single point with a search for lower states in our DFT code, 4 runs (242 atoms): 150 to 859 s each on 16 vCPUs (AMD EPYC, Intel Xeon).", "sketches of the reaction's routes from a model of springs: 4 s on 2 vCPUs (AMD EPYC).", "searches for saddles and their ends with a learned potential, and not DFT (242 atoms): 20 s on one shared H100.", "r²SCAN single point in our DFT code, 2 runs (242 atoms): 60 to 74 s each on 16 vCPUs (AMD EPYC).", "r²SCAN relaxation of a reaction's end in our DFT code, 6 runs (242 atoms): 142 to 311 s each on 16 vCPUs (AMD EPYC, Intel Xeon, Intel Xeon 6975P-C).", "r²SCAN elastic band in our DFT code, 2 runs (242 atoms): 720 to 1,000 s each on 32 vCPUs (AMD EPYC, AMD EPYC 9755).", "HSE06 relaxation in our DFT code (242 atoms): 231 s on 32 vCPUs (AMD EPYC).", "HSE06 single point with a search for lower states in our DFT code (242 atoms): 51 s on one H100.", "HSE06 relaxation of a reaction's end in our DFT code, 2 runs (242 atoms): 362 to 404 s each on 32 vCPUs (Intel Xeon).", "HSE06 elastic band in our DFT code (242 atoms): 4,125 s on 32 vCPUs (AMD EPYC).", "HSE06 single point with a search for lower states in our DFT code, 3 runs (242 atoms): 799 to 1,579 s each on 32 vCPUs (AMD EPYC, AMD EPYC 9755).", "HISS single point with a search for lower states in our DFT code, 3 runs (242 atoms): 974 to 1,651 s each on 32 vCPUs (AMD EPYC, AMD EPYC 9755).", "HISS single point with a search for lower states in our DFT code (242 atoms): 83 s on one H200.", "RPBE single point with a search for lower states in our DFT code, 4 runs (242 atoms): 181 to 407 s each on 16 vCPUs (Intel Xeon).", "r²SCAN displacements of hydrogen in our DFT code, 3 runs (242 atoms): 260 to 320 s each on 16 vCPUs (AMD EPYC)."]}